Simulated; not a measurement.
{"formula": "Rb2NaFeO4", "space_group": "C2", "property": "refractive index and optical absorption", "method": {"name": "r²SCAN+U by independent particles, moved to HSE06's gap, without excitons, local fields, phonons or spin–orbit coupling", "program": "dft", "known_error": "We have no test on magnets, and in our tests on 54 other crystals with direct gaps over 1.2 eV, it missed the refractive index measured below the gap by 3% on average."}, "notes": ["The onsets share the error of HSE06's gap. In our tests on 44 magnetic insulators of 3d metals, HSE06 missed the measured gap, mostly an edge of absorption, by 0.7 eV on average, and was usually too wide.", "The remaining notes are on the crystal's structure and ground state.", "In our tests on oxides, the gap in r²SCAN with a U missed measured ones by 0.5 eV on average, and was about as often too wide as too narrow.", "r²SCAN+U can choose the wrong magnetic order, or give one to a crystal that really has none.", "With a U, an order of the d orbitals can distort a crystal far more than it really does."], "caution": "Some of these results are doubtful; see the notes after them.", "structure": {"cell": {"a": 8.186, "b": 7.453, "c": 6.144, "beta": 131.08}, "sites": [["Rb", "2a", 0, 0, 0], ["Rb", "2b", 0, 0.7346, 0.5], ["Na", "2a", 0, 0.483, 0], ["Fe", "2b", 0, 0.2204, 0.5], ["O", "4c", 0.1331, 0.3237, 0.8318], ["O", "4c", 0.2006, 0.0889, 0.5718]], "relaxed_in": "r²SCAN+U (U = 2.5 eV on Fe)", "starting_structure": "a calculated one from the Alexandria database"}, "values": {"refractive_index_at_long_wavelengths": 1.83, "electronic_permittivity": 3.37, "refractive_index_at_589_nm": 1.94, "refractive_index_at_589_nm_by_polarisation": {"along b": 1.86, "at 5° from a": 1.89, "nearly perpendicular to the ab plane": 2.05}, "birefringence_at_long_wavelengths": 0.145, "birefringence_at_589_nm": 0.186, "abbe_number": null, "onset_of_direct_absorption_at_1_per_μm_eV": 2.35, "onset_above_band_gap_eV": 0.1, "onset_of_direct_absorption_at_10_per_μm_eV": 2.84, "direct_absorption_at_589_nm_per_μm": 0, "efficiency_of_an_ideal_solar_cell_0.5_μm_thick_by_direct_absorption_percent": 8.4}, "ground_state": {"method": "r²SCAN+U", "program": "dft", "energy_above_hull_meV_per_atom": 43, "magnetic_order": "antiferromagnetic"}, "notes_on_the_results": {"notes": ["Every transition is moved up by 1.34 eV, which makes the least direct gap 2.25 eV, as in HSE06. That is also its band gap.", "The transition across r²SCAN+U's least direct gap is forbidden or nearly so: its Kane energy 2|p|²/m is under 0.01 eV. No transition at that point up to 3.0 eV higher has a mean Kane energy of 1 eV.", "Some polarisation reaches 1 per μm at 2.29 eV, but from 2.53 to 2.77 eV none does, and only at 2.84 eV do they all. The first polarisation lies along b and the last at 16° from a, 90° apart. In between, the strongest absorption falls back to 0.00 per μm, at 2.66 eV.", "Up to 9 eV, the mean ε₂, smoothed by 0.1 eV, has 11 peaks, of which the lowest in energy and the most prominent are 0.77 at 2.9 eV, 3.6 at 5.0 eV, 3.3 at 6.2 eV and 4.4 at 8.3 eV.", "The mean index rises by 0.0640 from 656 to 486 nm, for an Abbe number of 14.7, which doesn't count, since the crystal absorbs at or near those wavelengths.", "Sunlight (AM1.5G) offers 9.7 mA/cm² above the band gap of 2.25 eV, of which a film 500 nm thick on a mirror, with no reflection at its front, absorbs 4.7. With only the radiative loss of a perfect absorber with that gap, a film's efficiency would be 8.4%. That is as uncertain as the absorption near the edge.", "The shift exceeds the gap that it corrects, so the strength of the absorption near the edge is uncertain. Where that absorption is strong, the index is uncertain too, even at long wavelengths. In a magnet one shift for all transitions is crude, and those within an ion's own shell, which colour many such crystals, are missing.", "A weaker band lies below the main absorption, and the onset at 1 per μm may be either's.", "The remaining notes are on the crystal's structure and ground state.", "The crystal's relaxation began in space group I-4 with 8 atoms in the primitive cell, and didn't keep that symmetry."]}, "run_times": {"this_property": ["HSE06 single point with band energies (16 atoms, 30 k-points, bands at 4 k-points, spin-polarised): 43 s on 16 vCPUs (Intel Xeon).", "r²SCAN+U single point with independent-particle optics (16 atoms, 147 k-points, 134 bands, k·p interpolation between the k-points, spin-polarised): 92 s on 16 vCPUs (Intel Xeon).", "r²SCAN+U single point with independent-particle optics (16 atoms, 147 k-points, 1 k-point for the optics, 32 empty bands, spin-polarised): 72 s on 16 vCPUs (Intel Xeon).", "Together these used 55 vCPU-minutes."]}}